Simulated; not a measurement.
{"series": "4 layers of WSe₂, stacked as AbA BcB AbA BcB", "what_changes": "the density of added electrons", "about": "These values are gathered from the members' own records, and the series may have further members that aren't given here. A pair of members is compared in the methods that have both. The methods disagree on it if two put it in opposite orders, each by more than any stated margin, and it's otherwise too close to tell if one is within that margin. Signs are counted likewise. A percentage is null where the mean size is within the margin. Agreement between methods doesn't show that they're right.", "quantities": [{"quantity": "the potential's step in the stack, in mV", "methods_and_checks": ["Plane-wave PAW DFT in VASP, for free-standing layers with static nuclei, each in its method's own structure. Each layer's type of structure is assumed, and it may never have been made in that form. A stacking's letters are its planes' sites from the bottom, with capitals for the anions and a space between layers. A step is the electrostatic potential in the vacuum above less that below. With carriers, r²SCAN+rVV10's steps are 38% off those measured in bilayers over one gate, and mostly too high. The atoms are held."], "members": [{"member": "−3×10¹³ electrons/cm²", "r²SCAN+rVV10": -32.6, "rev-vdW-DF2": -35.5, "rev-vdW-DF2 with spin–orbit coupling": -12.7, "LDA": -64.2}, {"member": "−1×10¹³ electrons/cm²", "r²SCAN+rVV10": -50.4, "rev-vdW-DF2": -58.3, "rev-vdW-DF2 with spin–orbit coupling": -27.5, "LDA": -74.3}, {"member": "−0.3×10¹³ electrons/cm²", "r²SCAN+rVV10": -49.5, "rev-vdW-DF2": -56.5, "rev-vdW-DF2 with spin–orbit coupling": -44.8, "LDA": -70.6}, {"member": "0×10¹³ electrons/cm²", "r²SCAN+rVV10": -47.2, "rev-vdW-DF2": -53.5, "rev-vdW-DF2 with spin–orbit coupling": -53.1, "LDA": -67.4}, {"member": "+0.3×10¹³ electrons/cm²", "r²SCAN+rVV10": -47.9, "rev-vdW-DF2": -54.1, "rev-vdW-DF2 with spin–orbit coupling": -54.2, "LDA": -68.0}, {"member": "+1×10¹³ electrons/cm²", "r²SCAN+rVV10": -43.0, "rev-vdW-DF2": -51.4, "rev-vdW-DF2 with spin–orbit coupling": -51.6, "LDA": -66.0}, {"member": "+3×10¹³ electrons/cm²", "r²SCAN+rVV10": -21.0, "rev-vdW-DF2": -33.5, "rev-vdW-DF2 with spin–orbit coupling": -32.0, "LDA": -49.2}], "agreement": {"margin": 0.5, "all methods": {"on_each_member's_sign": {"agree": 7, "disagree": 0}, "on_each_pair's_order": {"agree": 12, "disagree": 9}}, "rev-vdW-DF2 against r²SCAN+rVV10": {"on_each_member's_sign": {"agree": 7, "disagree": 0}, "on_each_pair's_order": {"agree": 21, "disagree": 0}, "mean_difference": -7.31, "mean_absolute_difference_as_percent_of_the_mean_size": 17.6, "mean_absolute_difference_in_changes_between_members_as_percent_of_their_mean_size": 27.4}, "rev-vdW-DF2 with spin–orbit coupling against r²SCAN+rVV10": {"on_each_member's_sign": {"agree": 7, "disagree": 0}, "on_each_pair's_order": {"agree": 12, "disagree": 9}, "mean_difference": 2.24, "mean_absolute_difference_as_percent_of_the_mean_size": 27.2, "mean_absolute_difference_in_changes_between_members_as_percent_of_their_mean_size": 133.7}, "LDA against r²SCAN+rVV10": {"on_each_member's_sign": {"agree": 7, "disagree": 0}, "on_each_pair's_order": {"agree": 21, "disagree": 0}, "mean_difference": -24.0, "mean_absolute_difference_as_percent_of_the_mean_size": 57.6, "mean_absolute_difference_in_changes_between_members_as_percent_of_their_mean_size": 42.0}}}]}